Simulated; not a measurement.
{"formula": "HfPtSi", "space_group": "Pnma", "property": "Bader charges", "method": {"name": "r²SCAN, with Bader's analysis of the density", "program": "our DFT code", "known_error": "In our tests on over 100 crystals, our DFT code's and VASP's mean charges of an element differed by 0.01 e in the median, and by about 0.3 e at most, in perchlorates, where our DFT code's match a calculation with all the electrons."}, "notes": ["A Bader charge is not an oxidation state: in a salt it's usually smaller, and in an alloy it also counts how the atoms share the space.", "Our own script averages the atoms' charges, and gives any maximum of the density on a bond between two like atoms of a non-metal or metalloid to those atoms.", "Electrons between the atoms, as in an electride, count as an atom's unless the density has a maximum there.", "The values leave out spin–orbit coupling."], "structure": {"cell": {"a": 6.565, "b": 3.887, "c": 7.524}, "sites": [["Hf", "4c", 0.0251, 0.25, 0.177], ["Pt", "4c", 0.145, 0.25, 0.5656], ["Si", "4c", 0.2611, 0.25, 0.8776]], "relaxed_in": "r²SCAN", "starting_structure": "a measured one from the Crystallography Open Database"}, "values": {"mean_charges_e": {"Hf": 1.69, "Pt": -1.54, "Si": -0.14}, "mean_basin_volumes_Å3": {"Hf": 13.2, "Pt": 20.8, "Si": 14.0}}, "ground_state": {"method": "r²SCAN", "program": "our DFT code", "energy_above_hull_meV_per_atom": 0, "magnetic_order": "none"}, "run_times": {"this_property": ["Our DFT code, r²SCAN single point with Bader charges (12 atoms, 480 k-points): 15 s on 16 vCPUs (AMD EPYC)."]}}